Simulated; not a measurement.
{"formula": "NaMnPuCl6", "space_group": "P-31c", "property": "relaxed structure and formation energy", "method": {"name": "r²SCAN+U+rVV10 (U = 1.7 eV on Mn)", "program": "dft", "known_error": "On oxides and halides with a U in our tests, it missed measured formation enthalpies by 0.03 eV per atom and volumes by 2% on average."}, "notes": ["A learned potential took the relaxation's first steps, and DFT finished it. No distortion of lower symmetry was looked for, except any that an order of spins or orbitals brings, so the crystal may be unstable against one.", "The values with spin–orbit coupling rest on a further run, with no atom moved and the spins started along c. All the others leave it out. With Pa to Cm we haven't tested the coupling's effect on the formation energy against measurement, and it can differ much between functionals and between programs.", "The hull is built from a list of measured and predicted phases of these elements, in the same method. Most of those were relaxed by a learned potential and then loosely by DFT, which in a few left the potential's cell as it was.", "The energies of the metals with a U, and of O₂, F₂ and Cl₂, each have a shift that is fitted to measured formation enthalpies.", "The density takes Pu's mass number as 244.", "Our list of phases has no other structure of this formula, so none was compared.", "A partly filled 5f shell has several states in r²SCAN, and a calculation can end in one that is up to 0.1 eV per atom above the lowest, with another gap and another ranking of the magnetic orders.", "The moments on plutonium are the spins alone, without the orbital moment, which opposes the spin and is usually as large or larger. The real moments on plutonium, and their order, may be quite different, or they may vanish. With five 5f electrons plutonium's real moment is about 1 μB at most, and with six it is zero, so a larger spin here doesn't mean a larger real moment.", "Plutonium has no stable isotope, so this crystal is radioactive.", "With spin–orbit coupling a gap in r²SCAN+U+rVV10 is usually too narrow, so it needn't be nearer the real one than the gap without.", "r²SCAN+U+rVV10 can choose the wrong magnetic order, or give one to a crystal that really has none."], "caution": "Some of these results are doubtful; see the notes after them.", "structure": {"cell": {"a": 6.728, "c": 11.954}, "sites": [["Na", "2b", 0, 0, 0], ["Mn", "2c", "1/3", "2/3", 0.25], ["Pu", "2d", "2/3", "1/3", 0.25], ["Cl", "12i", 0.0211, 0.3587, 0.1284]], "relaxed_in": "r²SCAN+U+rVV10 (U = 1.7 eV on Mn)", "before_relaxation": {"source": "a calculated one from the Alexandria database", "space_group": "P-31c", "cell": {"a": 6.807, "c": 12.456}, "sites": [["Na", "2b", 0, 0, 0], ["Mn", "2c", "1/3", "2/3", 0.25], ["Pu", "2d", "2/3", "1/3", 0.25], ["Cl", "12i", 0.0211, 0.3629, 0.1337]]}}, "values": {"formation_energy_eV_per_atom": -2.055, "energy_above_hull_meV_per_atom": 36, "band_gap_eV": 1.15, "gap_is_direct": true, "least_direct_gap_eV": 1.15, "density_g_per_cm3": 3.79, "volume_Å3_per_atom": 26.03, "magnetic_order": "antiferromagnetic", "kind_of_order_is_decided_in_this_method": true, "net_moment_μB_per_formula_unit": 0.0, "formation_energy_with_spin_orbit_eV_per_atom": -2.043, "band_gap_with_spin_orbit_eV": 0.99, "dimensions_of_bonding": 3, "is_polar": false, "nearest_neighbours_Å": {"Mn–Cl": 2.54, "Pu–Cl": 2.72, "Na–Cl": 2.8}, "neighbours": {"Na": "6 Cl at 2.80 Å [NaCl₆ octahedron]", "Mn": "6 Cl at 2.54 Å [MnCl₆ octahedron]", "Pu": "6 Cl at 2.72 Å [PuCl₆ octahedron, angles 81 to 94°]", "Cl": "1 Mn at 2.54 Å, 1 Pu at 2.72 Å and 1 Na at 2.80 Å"}, "shortest_distances_of_other_pairs_Å": {"Mn–Pu": 3.88}, "lowest_mixture_of_other_formulas": [{"formula": "PuCl3", "space_group": "P6_3/m", "share_of_atoms": 0.444, "formation_energy_eV_per_atom": -2.43, "structure_is_from": "the Materials Project"}, {"formula": "MnCl2", "space_group": "R-3m", "share_of_atoms": 0.278, "formation_energy_eV_per_atom": -1.635, "structure_is_from": "the Materials Project"}, {"formula": "Na6MnCl8", "space_group": "Fm-3m", "share_of_atoms": 0.278, "formation_energy_eV_per_atom": -2.003, "structure_is_from": "the Materials Project"}], "energy_above_that_mixture_meV_per_atom": 36}, "notes_on_the_results": {"notes": ["Through its 6 Cl, Na shares corners with 6 Mn and 6 Pu. Through its 6 Cl, Mn shares edges with 3 Pu, and corners with 6 Na. Through its 6 Cl, Pu shares edges with 3 Mn, and corners with 6 Na.", "The formation energy is relative to bcc Na, Mn's fitted energy, distorted δ-Pu (not its usual form, antiferromagnetic in r²SCAN+rVV10, unlike the real metal) and Cl₂'s fitted energy.", "A distortion to a lower symmetry strains the crystal by up to 0.8% and shifts atoms by up to 0.02 Å, which is averaged out in the structure that is given.", "Occupations of the d shells' natural orbitals, out of 1 for each spin, with U = 1.7 eV on Mn: Mn, majority 1.00 × 3, 0.99 × 2 and minority 0.09 × 2, 0.03, 0.02 × 2.", "The band gap is direct, at L. The valence bands are as high at M, to within 0.01 eV. r²SCAN puts the filled 5f levels of plutonium too high and the empty ones too low, so the real gap may be much wider than r²SCAN's, as it was by 1.5 to 2 eV in our tests of three dioxides."]}, "run_times": {"relaxation_and_ground_state": ["The learned potential PET-OMat, first guess at the structure, which DFT may not use (18 atoms): 5 s on 4 vCPUs (AMD EPYC).", "r²SCAN+U+rVV10 single point, 2 runs (18 atoms, 32 k-points, spin-polarised): 81 to 83 s each on 4 vCPUs (Intel Xeon).", "r²SCAN+U+rVV10 single point, 32 runs (spin-polarised): from 16 s (18 atoms, 48 k-points, light settings) to 4.8 min (36 atoms, 54 k-points) on 16 vCPUs (Intel Xeon), summing to 46 min.", "r²SCAN+U+rVV10 search for the lowest filling of the orbitals (18 atoms, 12 k-points, spin-polarised, light settings): 12 min on 4 vCPUs (Intel Xeon).", "r²SCAN+U+rVV10 relaxation, 3 runs (spin-polarised): from 2.8 min (18 atoms, 108 k-points, 6 steps) to 3.8 min (18 atoms, 24 k-points, 10 steps) on 16 vCPUs (Intel Xeon), summing to 10 min.", "r²SCAN+U+rVV10 single point with band energies, 3 runs (18 atoms, spin-polarised): from 63 s (18 k-points, bands at 12 k-points) to 2.2 min (96 k-points, bands at 55 k-points) on 16 vCPUs (Intel Xeon), summing to 5.2 min.", "r²SCAN+U+rVV10+SOC single point with band energies, 2 runs (18 atoms, 18 k-points): 4.9 min (bands at 12 k-points) and 33 min (with a search for the band edges over many further k-points) on 16 vCPUs (Intel Xeon).", "Together these used 28 vCPU-hours."]}}